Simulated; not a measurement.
{"formula": "La2Co2Rh3B4", "space_group": "Fmmm", "property": "orbital make-up of the electronic states", "method": {"name": "r²SCAN, with Löwdin's projections of the states", "program": "our DFT code", "known_error": "In our tests on 61 crystals, our DFT code and VASP agreed within 0.05 eV on a centre and 1 point on a share nine times in ten, but another choice of orbitals often changes a share by 10 to 60% of itself, and typically moves a centre by 0.1 eV, or by 0.3 for an early metal's d and 0.7 for a metal's p."}, "notes": ["Our DFT code projects the states on free atoms' orbitals, made orthogonal by Löwdin's method, and our own script averages over energy, so counts and shares are approximate.", "A shell's centre is the mean energy of the middle 80% of its filled states, over all its element's atoms, and its marks are the means around their 10% and 90% points. Its count includes its share of the bonds, so a formally empty shell has one too.", "Energies are from the Fermi level, and states are counted down to −12 eV, or −17 for La 5d and B 2p. A shell may have gaps between its marks, so its centre is a mean and needn't be a level. Weight in a distant band can pull a mark far out, and the centre too.", "Densities of states are of both spins, and are converged to about 5%, except beside narrow peaks and in dips. Those at the Fermi level are averaged over about 0.1 eV, so beside a steep edge they take in its tail.", "The rest of the states lies in shells that aren't named, such as most elements' outer s, or in no orbital, as between the atoms. Most metals' empty p shells aren't projected on, so their neighbours' counts and shares take in part of that weight.", "The d shell of La is wide enough to take in part of the neighbours' states, so its weight in the filled states and at the Fermi level can be too high.", "The f shell of La is empty in the free atom, so its count is mixed in from other states, and its weight in the filled states and at the Fermi level depends much on the projection.", "The remaining notes are on the crystal's structure and ground state.", "r²SCAN puts the magnetic metals Cr, Fe and Co too low in energy beside many of their compounds, so one that has been made can seem unstable, most of all where that element is among its competing phases."], "caution": "The crystal's structure or ground state is in some doubt; see the notes after the results.", "structure": {"cell": {"a": 5.371, "b": 9.936, "c": 10.948}, "sites": [["La", "8i", 0, 0, 0.3537], ["Co", "8f", 0.25, 0.25, 0.25], ["Rh", "4a", 0, 0, 0], ["Rh", "8e", 0.25, 0.25, 0], ["B", "16m", 0, 0.1658, 0.1374]], "relaxed_in": "r²SCAN", "starting_structure": "a calculated one, made by putting other elements into a structure from the Materials Project or the Crystallography Open Database and relaxing it with the learned potential PET-OMat"}, "values": {"filled_shells": {"La 5d": {"electrons_per_atom": 2.1, "centre_eV": -3.31, "lower_mark_eV": -7.8, "upper_mark_eV": -0.6}, "La 4f": {"electrons_per_atom": 0.2, "centre_eV": -2.28, "lower_mark_eV": -5.3, "upper_mark_eV": -0.4}, "Co 3d": {"electrons_per_atom": 7.8, "centre_eV": -2.45, "lower_mark_eV": -4.6, "upper_mark_eV": -1.1}, "Rh 4d": {"electrons_per_atom": 8.1, "centre_eV": -3.36, "lower_mark_eV": -6.1, "upper_mark_eV": -1.5}, "B 2p": {"electrons_per_atom": 2.4, "centre_eV": -3.8, "lower_mark_eV": -6.3, "upper_mark_eV": -1.2}}, "states_at_the_fermi_level_per_eV_per_atom": 0.37, "mean_states_per_eV_per_atom_in_ranges_from_the_fermi_level": {"−1.5 to 0 eV": 0.52, "−0.3 to 0 eV": 0.29, "0 to 0.3 eV": 0.41, "0 to 1.5 eV": 0.58}, "shares_at_the_fermi_level_percent": {"La 5d": 26, "Co 3d": 24, "Rh 4d": 20, "B 2p": 18, "La 4f": 4, "the rest": 8}, "states_at_the_fermi_level_per_eV_per_atom_of_its_element": {"La 5d": 0.52, "La 4f": 0.091, "Co 3d": 0.48, "Rh 4d": 0.27, "B 2p": 0.18}}, "ground_state": {"method": "r²SCAN", "program": "our DFT code", "energy_above_hull_meV_per_atom": 11, "magnetic_order": "antiferromagnetic", "kind_of_order_is_decided_in_this_method": false}, "notes_on_the_results": {"notes": ["Within 1.5 eV of the Fermi level the density of states, per eV and atom and averaged over about 0.1 eV, is highest (1.24) at the lower end of that range. Within 1.5 eV of the Fermi level it is lowest (0.17) at −0.40 eV.", "The remaining notes are on the crystal's structure and ground state.", "The magnetic order is undecided, since the lowest states are too close to rank with confidence. DFT often gives a metal weak moments that the real one lacks, so this one's may not be real."]}, "run_times": {"this_property": ["Our DFT code, r²SCAN single point with density of states (22 atoms, 256 k-points, 1,176-point k-mesh for the density of states, spin-polarised): 1.8 min on 16 vCPUs (AMD EPYC)."]}}